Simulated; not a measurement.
{"formula": "TlCeIn2Br6", "space_group": "R3", "property": "magnetic ground state among collinear orders", "method": {"name": "r²SCAN+U (U = 1 eV on Ce)", "program": "dft", "known_error": "On oxides and halides of Ce and uranium we have tested it on only two measured magnets, which are too few to give its error."}, "notes": ["The moments are spins alone, and a site's is that within a sphere whose radius is about 0.4 of its atom's shortest bond.", "The values with spin–orbit coupling rest on a further run, with no atom moved and the spins started along c. All the others leave it out. A small change in Ce's spin doesn't show that the coupling matters little.", "In our tests on UO₂, CeO₂ and CeF₃, the gap in r²SCAN+U was about 1 to 3 eV too narrow (against the measured gaps in Chen and Kaltsoyannis, J. Phys. Chem. C 126, 11426, 2022; Lukens et al., Chemical Science, 2023; and Itoh et al., Journal of Luminescence, 2009)."], "caution": "Some of these results are doubtful; see the notes after them.", "values": {"magnetic_order": "ferromagnetic", "kind_of_order_is_decided_in_this_method": false, "net_moment_μB_per_formula_unit": 1.0, "magnetisation_T": 0.029, "site_moments_μB": {"Ce": 1.01}, "with_spin_orbit": {"sizes_of_spin_moments_μB": {"Ce": 1.0}, "net_spin_moment_μB_per_formula_unit": 0.99}, "without_it_on_the_same_k_points": {"sizes_of_spin_moments_μB": {"Ce": 1.01}, "net_spin_moment_μB_per_formula_unit": 1.0}}, "structure": {"cell": {"a": 8.285, "c": 20.172}, "sites": [["Tl", "3a", 0, 0, 0], ["Ce", "3a", 0, 0, 0.4875], ["In", "3a", 0, 0, 0.2775], ["In", "3a", 0, 0, 0.7889], ["Br", "9b", 0.0039, 0.3978, 0.2268], ["Br", "9b", 0.0638, 0.6688, 0.0593]], "relaxed_in": "r²SCAN+U (U = 1 eV on Ce)", "starting_structure": "a calculated one from the Alexandria database"}, "ground_state": {"method": "r²SCAN+U", "program": "dft", "energy_above_hull_meV_per_atom": 50}, "notes_on_the_results": {"notes": ["The magnetic order is undecided, since the lowest states are too close to rank with confidence. One of them has opposed spins and no net moment, and the values are for another. The spins lie 8.3 Å or more apart and hardly couple, so they would be paramagnetic at all but the lowest temperatures.", "This is the lowest state found from five collinear starts. With the full k-points, and relaxed only where that promised a gain, the best other state, in which the share of Ce–Ce pairs that are opposed is 1/3 at 8.25 Å, lies within 0.1 meV per Ce of it.", "The electrons with a U may settle in several states, and this is the lowest that a search found in this cell. The moment on Ce is the spin alone, without the orbital moment, which opposes the spin and is usually larger. A run that starts from free atoms' orbitals, with high parallel spins, ends instead in a metal. That lies 58 meV per atom above the lowest state that a search of the orbitals finds, with both on a starting guess that a learned potential had relaxed and DFT hadn't."]}}